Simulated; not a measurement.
{"formula": "Y2O2S", "space_group": "P-3m1", "property": "effective masses", "method": {"name": "r²SCAN without spin–orbit coupling or phonons, as the bare bands' conductivity masses, averaged over each edge's carriers at 300 K", "program": "The DFT code and BoltzTraP2 26.3.1", "known_error": "In our tests against HSE06 with spin–orbit coupling, r²SCAN's mean masses were 8% off for the electrons of 12 semiconductors and 13% off for the holes of nine, which were mostly too light."}, "notes": ["A carrier's mass is the harmonic mean over directions.", "The distance to the next band is the least at one k-point, among the states within 0.1 eV of the edge.", "The remaining notes are on the crystal's structure and ground state.", "The gap in r²SCAN is typically 20 to 30% too narrow, by our tests."], "structure": {"cell": {"a": 3.792, "c": 6.6}, "sites": [["Y", "2d", "1/3", "2/3", 0.2831], ["O", "2d", "1/3", "2/3", 0.6292], ["S", "1a", 0, 0, 0]], "relaxed_in": "r²SCAN", "starting_structure": "a calculated one from the Materials Project"}, "values": {"electron_mass_mₑ": 0.7, "electron_masses_by_direction_mₑ": {"in the ab plane": 0.64, "along c": 0.87}, "electron_density_of_states_mass_mₑ": 1.1, "effective_density_of_conduction_states_at_300_K_per_cm3": 2.9e+19, "conduction_bottom_at": "K", "distance_to_the_next_conduction_band_eV": 2.03, "hole_mass_mₑ": 1.1, "hole_masses_by_direction_mₑ": {"in the ab plane": 0.8, "along c": 6.6}, "hole_density_of_states_mass_mₑ": 3.1, "effective_density_of_valence_states_at_300_K_per_cm3": 1.4e+20, "valence_top_at": "A", "distance_to_the_next_valence_band_eV": 0.0}, "ground_state": {"method": "r²SCAN", "program": "dft", "energy_above_hull_meV_per_atom": 0, "magnetic_order": "none"}, "notes_on_the_results": {"notes": ["Two bands meet at the valence top."]}, "run_times": {"this_property": ["r²SCAN single point with band energies, 5 runs (5 atoms, 144 k-points): from 6 s (bands at 94 k-points) to 9 s (bands at 320 k-points) on 4 vCPUs (AMD EPYC), summing to 38 s.", "BoltzTraP2, band interpolation and Boltzmann transport (5 atoms, 4 bands, 485 irreducible k-points): 10 s on 4 vCPUs (AMD EPYC).", "Together these used 3.2 vCPU-minutes."]}}